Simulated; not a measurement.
{"material": "amorphous SiO₂/largely crystalline HfO₂ with an oxide layer of 75% Sc and 25% C", "family": "dipole layers between amorphous silica and largely crystalline hafnia", "design": {"dopant": "Sc", "codopant": "C", "share": 25}, "added_cations_1e14_per_cm2": {"C": 1.81, "Sc": 5.44}, "method": "Learned potentials made this structure. NEP89 quenched the two films, and PET-MAD relaxed them, and then, with every mass set to 25 u, melted the middle of the stack at 5000 K, held it at 3200 K for 4.5 ps, cooled it to 1400 K in 9 ps and then to 100 K, and relaxed it. r²SCAN at 500 eV (PAW, Γ point, dipole correction) then relaxed it for up to 12 steps, towards 0.12 eV/Å. Atoms tagged 0 stayed where the potentials put them, and those tagged 2 moved as one body. The undoped stacks' and crystalline oxides' values were calculated beforehand in the DFT code, with the same PAW files. A threshold shift is the vacuum step of a blank, which is the same stack with a layer of HfO₂, less this stack's. In trials with C alone, no chain of bonds joined the silica to the hafnia in 12 of 16 cells. The shift of such a cell is that of two separate faces with the oxide between them, and not of a bonded gate stack. About half of the carbon was free CO₂.", "check_against_measurements": "This method missed its check: for six elements, differences between mean shifts were 0.32 V off, where 0.25 was allowed and predicting no change gives 0.44. That supports a large change's direction, and not its size. The other quantities are unchecked. No measured shift was compared for C. Measured with Sc alone, in other stacks: −0.05 V for a whole film of its oxide, with fixed charge taken out (Adachi et al., ECS Transactions 11(4), 157, 2007).", "limits": "There is no silicon channel, gate metal or fixed charge, and the layer was put at the interface by hand. The potentials have no explicit long-range electrostatics. PET-MAD's energies favour large dipoles more than r²SCAN's do, so it probably exaggerates differences between layers. The slab's free faces can set its gap. The melt's height is fixed by an assumed volume for each oxide, which the added thickness mostly repeats.", "note": "This is one small glass. Its step scatters from glass to glass by 0.6 to 1.2 V, depending on the layer, so only the mean of many is a prediction. A state's shares are as the DFT code divides it among the atoms, and another division would give other shares.", "zero_of_the_shifts": "The blank only adds HfO₂ to HfO₂, which should shift nothing, yet its vacuum step lies 0.26 ± 0.05 V from that of the stack with no layer, for an unknown cause. So the zero of these shifts is unsure by about that much, and those from the blank were mostly more negative than the measured ones. This layer's mean shift is negative from the blank and positive from the stack with no layer, so the calculation doesn't show which way it moves a threshold.", "threshold_shift_of_all_cells_V": {"mean": -0.112, "standard_error": 0.085, "cells": 128, "mean_from_the_stack_with_no_layer": 0.152}, "r2SCAN": {"vacuum_step_hafnia_less_silica_eV": -1.397, "slab_gap_eV": 4.322, "highest_filled_state_shares": {"O": 0.95, "Si": 0.0, "Hf": 0.05, "Sc": 0.0, "C": 0.0}, "lowest_empty_state_shares": {"O": 0.28, "Si": 0.0, "Hf": 0.17, "Sc": 0.55, "C": 0.0}, "threshold_shift_V": -0.196, "largest_force_left_eV_per_angstrom": 0.11, "dopants": {"C": {"effective_coordination_number": 2.95, "oxygen_bond_angstrom": 1.282, "share_of_its_oxygens_on_Si": 0.0, "share_of_its_oxygens_on_Hf": 0.17}, "Sc": {"effective_coordination_number": 5.37, "oxygen_bond_angstrom": 2.099, "share_of_its_oxygens_on_Si": 0.08, "share_of_its_oxygens_on_Hf": 0.73}}, "Si_O_Si_bridges": 47, "oxygens_on_one_Si": 2, "O_O_bonds": 0}, "structure_from_the_learned_potentials": {"cell_angstrom": [10.5, 10.5, 29.0], "elements": "O O O Si O Si O Si O O O Si Si O Si O Si O O Si O O O Si Si O O O Si Si O Si O Si O Si O Si O Si O O Si O Si O O O O Si O O O O O O O O O O Si O Si O Si O O O O O Si O O O O O Hf O Hf Hf Hf Hf O O O O Hf O O Hf O O Hf O O Hf O O Hf O O O Hf O O O O Hf O Hf Hf O O O Hf O Hf O Hf O Hf O O Hf O O O O O O O O O O Hf Hf O Hf O Hf O O Hf O O Sc Sc O O Sc C Sc Sc O O O O Sc O O C O O O O", "tags": "000101100101110000010110110111000110101010011011010010101100001101010001111121112211212122222212221121112121221222111212111222212112112122122112111111111111111111111", "positions_angstrom": [[5.747, 2.725, 7.595], [1.735, 3.892, 5.626], [0.318, 4.396, 7.773], [6.312, 3.004, 9.074], [6.294, 5.914, 7.455], [5.048, 3.72, 11.638], [1.21, 4.07, 10.493], [0.259, 4.372, 6.146], [9.318, 0.576, 5.365], [9.987, 4.516, 12.442], [5.131, 6.697, 5.359], [9.771, 8.667, 11.183], [0.533, 5.018, 9.296], [0.557, 2.027, 12.02], [8.843, 1.992, 6.025], [10.344, 5.91, 5.742], [7.461, 5.685, 8.557], [9.013, 8.357, 6.005], [1.593, 8.544, 7.729], [6.644, 9.095, 10.975], [6.5, 4.325, 5.404], [5.706, 9.032, 9.657], [10.18, 9.968, 12.069], [5.953, 2.95, 6.006], [1.608, 7.94, 9.217], [7.831, 5.735, 12.161], [3.918, 0.04, 8.592], [9.636, 5.477, 10.062], [9.347, 5.773, 11.653], [4.266, 8.965, 8.934], [9.634, 3.344, 5.535], [9.035, 6.769, 6.207], [1.346, 0.962, 8.397], [0.825, 3.624, 12.038], [6.253, 2.737, 12.169], [6.416, 5.857, 5.826], [0.344, 8.561, 9.988], [2.049, 9.017, 6.246], [6.961, 1.733, 9.853], [10.226, 0.905, 8.428], [6.91, 6.434, 9.874], [4.352, 7.884, 7.698], [3.193, 3.701, 6.354], [1.479, 6.325, 9.158], [6.514, 6.329, 11.446], [0.735, 9.336, 5.389], [3.041, 8.386, 9.865], [5.333, 5.324, 11.828], [9.304, 1.963, 7.594], [7.013, 1.5, 11.476], [8.743, 6.346, 7.779], [9.842, 10.011, 7.701], [3.054, 8.94, 14.328], [4.4, 3.028, 5.441], [8.243, 8.9, 10.649], [3.531, 5.275, 6.836], [5.073, 3.525, 10.001], [3.783, 3.38, 12.516], [7.236, 1.981, 5.69], [2.794, 10.474, 6.354], [9.833, 9.723, 6.101], [7.792, 6.409, 5.251], [9.92, 0.99, 11.561], [8.501, 1.527, 12.111], [3.943, 6.858, 6.462], [9.797, 0.982, 9.957], [7.516, 4.09, 8.874], [9.904, 7.264, 12.01], [2.828, 7.73, 5.648], [3.059, 2.506, 7.477], [2.815, 0.906, 7.706], [6.414, 0.008, 11.735], [3.179, 0.383, 17.628], [5.719, 0.278, 19.24], [5.209, 9.583, 16.331], [7.444, 5.254, 18.153], [0.459, 5.634, 23.318], [5.534, 6.394, 16.049], [9.13, 4.162, 18.403], [0.476, 1.336, 19.646], [2.21, 8.299, 22.214], [7.458, 5.635, 23.318], [6.539, 1.647, 15.524], [8.113, 0.304, 17.624], [7.459, 6.887, 21.735], [9.215, 0.223, 19.919], [9.208, 8.298, 22.216], [4.455, 2.479, 17.845], [7.456, 4.163, 21.931], [5.705, 3.048, 22.22], [0.457, 9.414, 21.931], [9.207, 4.487, 23.746], [7.46, 0.383, 23.324], [7.456, 1.637, 21.743], [5.729, 2.71, 20.086], [0.458, 0.382, 23.325], [5.713, 9.736, 23.746], [2.208, 4.485, 23.748], [2.082, 4.115, 18.274], [3.934, 7.988, 18.061], [7.461, 9.416, 21.927], [5.699, 8.016, 20.05], [7.411, 6.658, 19.632], [0.488, 0.017, 17.94], [5.703, 1.679, 23.697], [7.577, 8.132, 18.139], [2.206, 6.927, 23.686], [0.423, 6.62, 19.656], [5.708, 6.93, 23.688], [3.957, 5.635, 23.316], [4.772, 1.102, 16.312], [3.955, 4.162, 21.928], [9.206, 9.734, 23.749], [9.21, 1.677, 23.697], [8.271, 1.868, 16.325], [9.195, 5.548, 19.922], [2.125, 9.22, 18.403], [2.206, 1.675, 23.699], [9.267, 9.282, 18.481], [5.706, 4.489, 23.742], [3.948, 1.41, 19.536], [0.468, 2.59, 18.087], [1.819, 3.556, 16.164], [2.206, 3.045, 22.223], [0.458, 6.886, 21.733], [3.958, 6.888, 21.733], [2.211, 9.733, 23.744], [0.393, 5.223, 18.042], [9.21, 6.928, 23.69], [2.219, 0.202, 19.906], [2.22, 8.014, 20.067], [0.458, 1.635, 21.741], [2.14, 5.504, 19.843], [5.66, 5.515, 19.893], [9.206, 3.047, 22.222], [3.94, 6.562, 19.614], [3.955, 1.636, 21.741], [5.711, 8.299, 22.214], [2.331, 2.787, 19.897], [3.96, 0.382, 23.324], [3.963, 9.415, 21.93], [9.183, 2.785, 20.035], [7.468, 1.408, 19.602], [0.458, 4.162, 21.931], [5.079, 4.23, 15.59], [5.714, 4.117, 18.415], [3.303, 3.604, 14.428], [3.866, 5.084, 18.095], [2.179, 8.57, 16.292], [1.433, 1.326, 16.372], [4.8, 5.471, 15.552], [0.107, 3.705, 15.134], [4.13, 7.925, 15.849], [9.196, 8.052, 20.126], [8.998, 3.85, 16.304], [0.387, 8.032, 18.201], [7.488, 2.721, 18.065], [5.793, 9.038, 18.256], [1.348, 10.226, 15.047], [6.198, 7.846, 11.927], [2.162, 9.283, 15.158], [1.498, 3.884, 13.502], [10.16, 1.788, 15.386], [3.68, 5.836, 14.987], [3.336, 1.688, 15.164]]}, "structure_after_r2SCAN": {"cell_angstrom": [10.5, 10.5, 29.0], "elements": "O O O Si O Si O Si O O O Si Si O Si O Si O O Si O O O Si Si O O O Si Si O Si O Si O Si O Si O Si O O Si O Si O O O O Si O O O O O O O O O O Si O Si O Si O O O O O Si O O O O O Hf O Hf Hf Hf Hf O O O O Hf O O Hf O O Hf O O Hf O O Hf O O O Hf O O O O Hf O Hf Hf O O O Hf O Hf O Hf O Hf O O Hf O O O O O O O O O O Hf Hf O Hf O Hf O O Hf O O Sc Sc O O Sc C Sc Sc O O O O Sc O O C O O O O", "tags": "000101100101110000010110110111000110101010011011010010101100001101010001111121112211212122222212221121112121221222111212111222212112112122122112111111111111111111111", "positions_angstrom": [[5.747, 2.725, 7.595], [1.735, 3.892, 5.626], [0.318, 4.396, 7.773], [6.346, 2.984, 9.052], [6.294, 5.914, 7.455], [5.059, 3.697, 11.528], [1.219, 4.042, 10.378], [0.259, 4.372, 6.146], [9.318, 0.576, 5.365], [10.004, 4.457, 12.373], [5.131, 6.697, 5.359], [9.77, 8.644, 11.192], [0.531, 5.043, 9.262], [0.594, 2.018, 11.964], [8.843, 1.992, 6.025], [10.344, 5.91, 5.742], [7.461, 5.685, 8.557], [9.013, 8.357, 6.005], [1.593, 8.544, 7.729], [6.644, 9.071, 10.981], [6.5, 4.325, 5.404], [5.701, 9.024, 9.668], [10.155, 9.955, 12.076], [5.953, 2.95, 6.006], [1.61, 7.951, 9.221], [7.84, 5.706, 12.135], [3.918, 0.04, 8.592], [9.641, 5.493, 10.041], [9.358, 5.748, 11.638], [4.264, 8.966, 8.936], [9.634, 3.344, 5.535], [9.035, 6.769, 6.207], [1.346, 0.962, 8.397], [0.873, 3.611, 11.913], [6.261, 2.74, 12.108], [6.416, 5.857, 5.826], [0.341, 8.558, 9.996], [2.049, 9.017, 6.246], [6.977, 1.708, 9.83], [10.226, 0.905, 8.428], [6.906, 6.429, 9.872], [4.352, 7.884, 7.698], [3.193, 3.701, 6.354], [1.485, 6.339, 9.144], [6.514, 6.304, 11.443], [0.735, 9.336, 5.389], [3.04, 8.391, 9.866], [5.338, 5.288, 11.813], [9.304, 1.963, 7.594], [7.03, 1.488, 11.456], [8.743, 6.346, 7.779], [9.842, 10.011, 7.701], [3.144, 8.73, 13.746], [4.4, 3.028, 5.441], [8.239, 8.856, 10.658], [3.531, 5.275, 6.836], [5.101, 3.549, 9.912], [3.736, 3.26, 12.239], [7.236, 1.981, 5.69], [2.794, 10.474, 6.354], [9.833, 9.723, 6.101], [7.792, 6.409, 5.251], [9.936, 0.978, 11.556], [8.519, 1.539, 12.098], [3.943, 6.858, 6.462], [9.793, 0.956, 9.954], [7.516, 4.09, 8.874], [9.913, 7.237, 12.019], [2.828, 7.73, 5.648], [3.059, 2.506, 7.477], [2.815, 0.906, 7.706], [6.443, -0.006, 11.734], [3.35, 0.188, 17.129], [5.876, 0.065, 18.663], [5.352, 9.404, 15.776], [7.591, 5.056, 17.645], [0.613, 5.416, 22.771], [5.755, 6.312, 15.519], [9.274, 3.953, 17.92], [0.621, 1.113, 19.115], [2.364, 8.081, 21.667], [7.611, 5.417, 22.771], [6.655, 1.479, 14.995], [8.29, 0.122, 17.052], [7.613, 6.67, 21.188], [9.362, -0.001, 19.369], [9.362, 8.08, 21.67], [4.599, 2.292, 17.322], [7.61, 3.946, 21.384], [5.859, 2.83, 21.674], [0.611, 9.196, 21.384], [9.36, 4.269, 23.199], [7.613, 0.165, 22.777], [7.61, 1.419, 21.196], [5.879, 2.488, 19.549], [0.612, 0.164, 22.778], [5.866, 9.518, 23.199], [2.362, 4.267, 23.201], [2.24, 3.917, 17.816], [4.075, 7.789, 17.489], [7.614, 9.198, 21.38], [5.836, 7.81, 19.488], [7.56, 6.462, 19.091], [0.653, -0.168, 17.388], [5.857, 1.462, 23.15], [7.733, 7.94, 17.6], [2.36, 6.71, 23.139], [0.566, 6.428, 19.104], [5.862, 6.712, 23.141], [4.11, 5.417, 22.77], [4.906, 0.907, 15.801], [4.108, 3.944, 21.381], [9.36, 9.516, 23.202], [9.363, 1.46, 23.15], [8.384, 1.71, 15.784], [9.351, 5.344, 19.406], [2.283, 9.019, 17.857], [2.359, 1.457, 23.152], [9.42, 9.084, 17.914], [5.859, 4.271, 23.196], [4.102, 1.192, 18.999], [0.584, 2.415, 17.601], [2.02, 3.368, 15.775], [2.36, 2.827, 21.676], [0.611, 6.669, 21.186], [4.112, 6.67, 21.186], [2.364, 9.515, 23.197], [0.532, 5.025, 17.493], [9.364, 6.71, 23.143], [2.361, -0.022, 19.378], [2.375, 7.804, 19.513], [0.612, 1.417, 21.194], [2.274, 5.304, 19.339], [5.81, 5.313, 19.363], [9.36, 2.829, 21.675], [4.092, 6.37, 19.072], [4.109, 1.418, 21.194], [5.864, 8.081, 21.667], [2.487, 2.563, 19.38], [4.114, 0.164, 22.777], [4.116, 9.197, 21.383], [9.316, 2.561, 19.512], [7.612, 1.192, 19.067], [0.612, 3.944, 21.384], [5.302, 4.118, 15.197], [5.863, 3.916, 17.876], [3.413, 3.506, 14.167], [4.009, 4.897, 17.59], [2.316, 8.433, 15.739], [1.563, 1.142, 15.846], [5.013, 5.357, 15.119], [0.245, 3.681, 14.857], [4.262, 7.782, 15.278], [9.359, 7.848, 19.567], [9.052, 3.698, 15.838], [0.543, 7.837, 17.642], [7.62, 2.513, 17.548], [5.94, 8.823, 17.683], [1.479, 10.07, 14.478], [6.191, 7.819, 11.936], [2.279, 9.115, 14.59], [1.614, 3.989, 13.292], [10.33, 1.715, 14.925], [3.846, 5.68, 14.606], [3.451, 1.51, 14.702]]}, "run_times": ["melt and quench of 2 cells with the learned potential PET-MAD, 64 runs (165 atoms): 2,082 to 5,912 s each on 4 vCPUs (AMD EPYC, Intel Xeon).", "r²SCAN relaxation, 128 runs (165 atoms): 123 to 1,053 s each on 16 vCPUs (AMD EPYC, Intel Xeon).", "HSE06 single point, 4 runs (165 atoms): 531 to 640 s each on 16 vCPUs (AMD EPYC, Intel Xeon)."]}